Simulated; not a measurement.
{"formula": "K4Ti3S14", "space_group": "C2/c", "property": "surface energy and band edges", "of": {"face": "(1 0 -1)", "termination": "S, with K at 0.16 Å beneath it as cut"}, "method": {"name": "r²SCAN on a slab, with HSE06 for the band edges that are marked so", "program": "dft", "known_error": "In our tests on ten faces, ionisation energies were on average 0.4 eV off in HSE06 and 0.8 in r²SCAN, and up to 1.1 and 1.7 too low (MgO), and seven faces' affinities 0.3 and 0.4 eV off on average, and up to 0.9 and 1.2; the surface energy is untested."}, "notes": ["The cut breaks 17.4 K–S (3.20 to 3.58 Å) bonds per nm², for the two new faces together.", "The slab is bare and stoichiometric. A learned potential (PET-OMat) chose its cut and starting positions, from which r²SCAN relaxed it, with its middle held. A reconstruction may have been missed.", "The remaining notes are on the crystal's structure and ground state.", "The gap in r²SCAN is typically 20 to 30% too narrow, by our tests."], "values": {"surface_energy_J_per_m2": 0.19, "ionisation_energy_eV": 4.8, "electron_affinity_eV": 3.34, "ionisation_energy_hse06_eV": 5.21, "electron_affinity_hse06_eV": 2.97, "gap_at_face_eV": 1.45, "tensile_surface_stress_averaged_over_directions_N_per_m": 0.2, "outer_atoms_move_out_from_slab_middle_A": {"S": 0.01}}, "structure": {"cell": {"a": 21.122, "b": 8, "c": 13.053, "beta": 112.45}, "sites": [["K", "8f", 0.0718, 0.2404, 0.1476], ["K", "8f", 0.2007, 0.3212, 0.6103], ["Ti", "4e", 0, 0.7363, 0.25], ["Ti", "8f", 0.1676, 0.2539, 0.9153], ["S", "8f", 0.0385, 0.3479, 0.6016], ["S", "8f", 0.0696, 0.0852, 0.9196], ["S", "8f", 0.0863, 0.4883, 0.8689], ["S", "8f", 0.0954, 0.1616, 0.706], ["S", "8f", 0.1474, 0.0503, 0.399], ["S", "8f", 0.1733, 0.481, 0.3343], ["S", "8f", 0.2208, 0.2903, 0.1031]], "relaxed_in": "r²SCAN", "starting_structure": "a calculated one from the Materials Project", "slab": {"atoms": 126, "thickness_A": 19.0, "surface_cell": {"a": 8.0, "b": 20.15, "gamma": 90.0}}}, "ground_state": {"method": "r²SCAN", "program": "dft", "energy_above_hull_meV_per_atom": 0, "magnetic_order": "none"}, "run_times": {"this_property": ["The learned potential PET-OMat, first guess at the structure, which DFT may not use (42 atoms): 10 s on 4 vCPUs (Intel Xeon).", "The learned potential PET-OMat, screening and relaxations of candidate slabs, 4 runs: from 93 s (at most 128 atoms, 1 face) to 12 min (at most 128 atoms, 14 faces) on 16 vCPUs (AMD EPYC), summing to 20 min.", "r²SCAN relaxation in a fixed cell, 8 runs (cell with vacuum): from 42 s to 2.8 min (both of those: 84 atoms, 4 k-points, 6 steps) on 16 vCPUs, summing to 14 min.", "r²SCAN single point, 15 runs: from 10 s (42 atoms, 12 k-points) to 64 s (126 atoms, 4 k-points, cell with vacuum) on 16 vCPUs, summing to 8.9 min.", "r²SCAN single point with band energies, 6 runs: from 8 s (42 atoms, 9 k-points, bands at 1 k-point) to 2.7 min (126 atoms, 6 k-points, bands at 17 k-points, cell with vacuum) on 16 vCPUs (AMD EPYC), summing to 9.8 min.", "HSE06 single point with band energies (42 atoms, 9 k-points, bands at 1 k-point): 22 s on 32 vCPUs (AMD EPYC).", "HSE06 single point, 4 runs (84 atoms, 2 k-points, cell with vacuum): 2.2 to 4.1 min each on 16 vCPUs, summing to 14 min.", "Together these used 18 vCPU-hours.", "These runs were for 4 cuts of its faces together."]}}